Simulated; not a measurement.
{"formula": "UIrGa5", "space_group": "P4/mmm", "property": "orbital make-up of the electronic states", "method": {"name": "r²SCAN, with Löwdin's projections of the states", "program": "our DFT code", "known_error": "In our tests on 61 crystals, our DFT code and VASP agreed within 0.05 eV on a centre and 1 point on a share nine times in ten, but another choice of orbitals often changes a share by 10 to 60% of itself, and typically moves a centre by 0.1 eV, or by 0.3 for an early metal's d and 0.7 for a metal's p."}, "notes": ["Our DFT code projects the states on free atoms' orbitals, made orthogonal by Löwdin's method, and our own script averages over energy, so counts and shares are approximate.", "A shell's centre is the mean energy of the middle 80% of its filled states, over all its element's atoms, and its marks are the means around their 10% and 90% points. Its count includes its share of the bonds, so a formally empty shell has one too.", "Energies are from the Fermi level, and states are counted down to −12 eV, or −17 for U 6d, Ga 4s and Ga 4p. A shell may have gaps between its marks, so its centre is a mean and needn't be a level. Weight in a distant band can pull a mark far out, and the centre too.", "In reality the 5f states of U are much changed by spin–orbit coupling and by correlation, which are left out, so their figures are only a rough guide.", "Densities of states are of both spins, and are converged to about 5%, except beside narrow peaks and in dips. Those at the Fermi level are averaged over about 0.1 eV, so beside a steep edge they take in its tail.", "The rest of the states lies in shells that aren't named, such as most elements' outer s, or in no orbital, as between the atoms. Most metals' empty p shells aren't projected on, so their neighbours' counts and shares take in part of that weight.", "The d shell of U is wide enough to take in part of the neighbours' states, so its weight in the filled states and at the Fermi level can be too high.", "These states are calculated without spin–orbit coupling, which would split Ir 5d.", "The remaining notes are on the crystal's structure and ground state.", "A partly filled 5f shell has several states in r²SCAN, and a calculation can end in one that is up to 0.1 eV per atom above the lowest, with another gap and another ranking of the magnetic orders. In our tests, r²SCAN's volumes for metals with moments on uranium ran from 4% too small to 7% too large.", "DFT can miss strong correlation in the 5f bands of uranium, so the real states at the Fermi level may be quite different.", "r²SCAN can give a metal moments that are too large, or that the real one lacks, and can choose the wrong order."], "caution": "The crystal's structure or ground state is in some doubt; see the notes after the results.", "values": {"filled_shells": {"U 6d": {"electrons_per_atom": 3.2, "centre_eV": -3.46, "lower_mark_eV": -7.5, "upper_mark_eV": -1.0}, "U 5f": {"electrons_per_atom": 3.0, "centre_eV": -0.79, "lower_mark_eV": -2.2, "upper_mark_eV": -0.3}, "Ir 5d": {"electrons_per_atom": 8.0, "centre_eV": -3.38, "lower_mark_eV": -5.7, "upper_mark_eV": -1.6}, "Ga 4s": {"electrons_per_atom": 1.0, "centre_eV": -6.51, "lower_mark_eV": -9.4, "upper_mark_eV": -2.8}, "Ga 4p": {"electrons_per_atom": 1.9, "centre_eV": -3.54, "lower_mark_eV": -8.1, "upper_mark_eV": -0.9}}, "states_at_the_fermi_level_per_eV_per_atom": 0.18, "mean_states_per_eV_per_atom_in_ranges_from_the_fermi_level": {"−1.5 to 0 eV": 0.57, "−0.3 to 0 eV": 0.24, "0 to 0.3 eV": 0.38, "0 to 1.5 eV": 0.71}, "shares_at_the_fermi_level_percent": {"U 5f": 54, "Ga 4p": 25, "U 6d": 9, "Ir 5d": 8, "Ga 4s": 3, "the rest": 2}, "states_at_the_fermi_level_per_eV_per_atom_of_its_element": {"U 6d": 0.11, "U 5f": 0.68, "Ir 5d": 0.099, "Ga 4s": 0.009, "Ga 4p": 0.063}}, "structure": {"cell": {"a": 4.323, "c": 6.767}, "sites": [["U", "1a", 0, 0, 0], ["Ir", "1b", 0, 0, 0.5], ["Ga", "1c", 0.5, 0.5, 0], ["Ga", "4i", 0, 0.5, 0.3015]], "relaxed_in": "r²SCAN", "starting_structure": "a measured one from the Crystallography Open Database"}, "ground_state": {"method": "r²SCAN", "program": "our DFT code", "energy_above_hull_meV_per_atom": 0, "magnetic_order": "antiferromagnetic"}, "notes_on_the_results": {"notes": ["Within 1.5 eV of the Fermi level the density of states, per eV and atom and averaged over about 0.1 eV, is highest (1.26) at +1.10 eV. Within 1.5 eV of the Fermi level it is lowest (0.18) at −0.05 eV.", "The remaining notes are on the crystal's structure and ground state.", "The ground state's moments on uranium are the spins alone, without the orbital moments that spin–orbit coupling brings. The real moments on uranium, and their order, may be quite different, and in many such metals they vanish."]}, "run_times": {"this_property": ["Our DFT code, r²SCAN single point with density of states (14 atoms, 7×7×7 k-mesh, 12×12×12 k-mesh for the density of states, spin-polarised): 66 s on 16 vCPUs (AMD EPYC)."]}}